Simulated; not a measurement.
{"property": "binding of a point defect to a dislocation", "host": "Si", "host_structure": "diamond-cubic", "dislocation": "Frank partial of vacancy type", "burgers_vector": "1/3⟨111⟩, 3.14 Å long", "line": "⟨110⟩", "fault_plane": "{111}", "form": "5/7 ring, with every atom fourfold (rings as seen along the line), which in r²SCAN lies 0.07 eV/Å above the lowest form found", "defect": "Nb in place of Si", "series": ["Substitutes for Si, and its vacancy, at the Frank partial of vacancy type in Si, by defect", "Nb in place of Si at the dislocations of Si, by dislocation", "Substitutional Nb at the Frank partial of vacancy type in diamond-cubic elements, by host"], "definition": "The defect's energy in the perfect crystal less that at its best place found at the core, each over the same cell without it, so that a positive value means attraction. The defect is defined by the atoms added and removed, and may take any shape. The main value has the Fermi level at the middle of each method's own gap, and on each side the charge that HSE06 makes stable there, among those found. The cores' own bands keep their filling.", "cell": "A periodic cell of 616 atoms, 15.4 Å long along the line, has two straight dislocations of opposite sign, joined by a ribbon of intrinsic stacking fault. Each lies 16 Å from the nearest other, and the cell was strained to cancel its mean stress, except along the line. One dislocation takes the defect.", "method": "Plane-wave PAW DFT in our DFT code, at 0 K, with no vibrations or spin–orbit coupling. Every run has a cutoff of 330 eV (the middle of its fade, and below the program's default for many elements) and Gaussian smearing of 0.01 eV. r²SCAN relaxed the structures, at its own lattice. The values in HSE06 and a dielectric-dependent r²SCAN hybrid (8.5% exact exchange, which is 1/ε∞ in r²SCAN) are single points on those. Each supercell's energy follows our DFT code's search for lower electronic states, magnetic ones included. The reference is a perfect supercell of 576 atoms with the same length along the line. Forces are under 0.02 eV/Å, at the k-point (¼, ¼, ¼). Charged cells have Kumagai and Oba's correction, with r²SCAN's static permittivity (a mean of 11.7), and the two cells are aligned by the potential at the atoms farthest from the cores. A charge counts only where our own test finds its carriers bound to the defect, and not spread through the cell or along a core. A carrier that only a hybrid's own relaxation would trap is missed.", "search": "At the core the learned potential PET-MAD made 65 relaxations, from unlike sites and from random leaps. At each charge of the main search another learned potential relaxed 45 starts. DFT relaxed 11 structures: the lowest of those and some sites picked for their strain or bonding, and at other charges its own lowest and some with a bond opened. The perfect crystal was searched likewise, with 8 in DFT.", "known_errors": "This kind of calculation missed its small check against measurements. In Si, r²SCAN binds neutral O 44% and neutral B 90% more strongly than measured, and neutral Au 53% more weakly, though measurements average over sites. A weaker check of sites, mostly against images of nitride alloys, passed with 9 of 10: in eight cases in GaN, AlN and diamond (four from one experiment) r²SCAN puts the solute on the observed side of the core, as its size alone would, and in GaN it picks the dislocation that gathers more Al, but not the one that gathers more Mg. Binding energies in other hosts, and the charge levels, are unchecked. In 15 repeats, a cell with 1.8 times the atoms changed r²SCAN's binding by 0.025 eV (3%) on average, and by up to 0.08 eV (20%) for a charged dopant in GaAs. In 5, a longer line changed it by 0.016 eV (1%) on average. In 29 random cases, two searches from different seeds, one twice as wide and neither with exchanges of atoms, gave main values within 0.05 eV in 25. For a vacancy and an interstitial in SiC they differed by 0.6 and 0.7 eV (19 and 66%). In 6 cases the energy at some charge differed by over 0.1 eV, so the other charges and the levels are less sure. On 67 bindings in 14 semiconductors, r²SCAN in VASP differed by 0.024 eV (2%) on average, and at most by 0.18 eV (43%), for Cu in InP. That leaves out five in which VASP ended in another spin state, and those in which it gave no value. In 58 tests of r²SCAN, PBEsol and RPBE on small cells, these settings gave forces within 0.5% of those at 600 eV with the default cores.", "charge": {"at_the_core": 0, "in_the_perfect_crystal": 0}, "binding_energy_eV": {"r²SCAN": 2.29, "HSE06": 2.27, "dielectric-dependent r²SCAN hybrid": 2.27}, "agreement": "All find attraction. They span 0.02 eV, or 1% of their mean size.", "by_charge": {"+1": {"r²SCAN at the core": "6 Si at 2.43–2.73 Å, 0.0 μB", "r²SCAN in the perfect crystal": "4 Si at 2.46–2.78 Å, 0.0 μB", "binding_eV": {"r²SCAN": 2.21, "HSE06": 2.17}}, "0": {"r²SCAN at the core": "6 Si at 2.46–2.83 Å, 1.0 μB", "r²SCAN in the perfect crystal": "4 Si at 2.51–2.52 Å, 1.0 μB", "binding_eV": {"r²SCAN": 2.29, "HSE06": 2.27}}, "−1": {"r²SCAN at the core": "6 Si at 2.47–2.74 Å, 0.0 μB, but not stable while the clean core is neutral, so the core itself may hold these carriers", "r²SCAN in the perfect crystal": "4 Si at 2.50 Å, 2.0 μB"}}, "charge_levels": {"about": "Transitions between the charges that count, in eV above the perfect crystal's valence edge, so with no shallow, hydrogen-like ones. HSE06 has only the charges that r²SCAN makes stable in or near its gap, at the core or in the crystal. The core's are given only within the window in which the clean core stays neutral, as judged by the clean array's bands and by opening a bond to trap two carriers.", "r²SCAN": {"crystal's_gap": 0.77, "in_the_perfect_crystal": {"+1/0": 0.21, "0/−1": 0.39}, "window": [0.15, 0.54], "at_the_core": "none found", "binding_eV_with_the_Fermi_level_at_the_window's_ends": [2.23, 2.13]}, "HSE06": {"crystal's_gap": 1.15, "in_the_perfect_crystal": {"+1/0": 0.4, "0/−1": 0.66}, "window": [0.17, 0.92], "at_the_core": {"+1/0": 0.29}, "binding_eV_with_the_Fermi_level_at_the_window's_ends": [2.17, 2.03]}}, "by_place": {"about": "r²SCAN's binding at each unlike place that it relaxed, with the charge 0 there and in the perfect crystal.", "columns": ["x from the core's middle (Å)", "y", "the clean site's volume (% over the crystal's)", "nearest atoms", "binding (eV)"], "rows": [[1.2, -0.9, 5.8, "6 Si at 2.46–2.83 Å", 2.29], [0.2, 1.3, -5.0, "8 Si at 2.46–3.01 Å", 2.22], [1.2, 1.1, -5.0, "9 Si at 2.43–2.97 Å", 2.08], [0.2, -0.4, -3.4, "6 Si at 2.50–2.68 Å", 1.92], [-2.5, 1.7, -10.0, "6 Si at 2.51–2.62 Å", 1.1], [2.5, 2.5, 9.8, "4 Si at 2.51–2.66 Å", 1.02], [-7.2, 10.2, 0.2, "4 Si at 2.46–2.63 Å", 0.13, "between the dislocations"]]}, "structures_in_r²SCAN": {"about": "Of the main states. Atoms are given in Å from the guest, with z along the line, and at the core y normal to {111}. The crystal's nearest neighbours are 2.36 Å apart. A Löwdin charge depends on its basis, and suits only a comparison of the two places.", "clean_core": {"period_ang": 3.85, "in_7.70_ang_of_line": {"rings_of_3_4_5_or_7_atoms": {"5": 4, "7": 6}, "atoms_without_their_four_usual_neighbours": {}}, "shortest_and_longest_bonds_ang": {"Si–Si": [2.26, 2.56]}, "least_and_greatest_bond_angle_deg": [85, 134]}, "at_the_core": {"ang_from_the_core's_middle": 1.5, "side": "away from the extra half-plane (stretched)", "clean_site's_Voronoi_volume_percent_over_the_crystal's": 5.8, "clean_site's_neighbours": {"Si": 4}, "electron's_potential_energy_at_the_clean_site_over_the_far_atoms'_eV": -0.27, "nearest_atoms": "6 Si at 2.46–2.83 Å", "ang_off_its_site": 0.7, "host_atoms_that_moved_over_0.3_bonds": 0, "Lowdin_charge_e": 0.47, "moment_added_to_the_cell_muB": 1.0, "guest's_Hirshfeld_moment_muB": 0.71, "atoms": ["Nb 0.00 0.00 0.00", "Si -1.51 0.91 -1.72", "Si 1.68 1.12 1.60", "Si 1.27 1.03 -2.07", "Si 0.27 -2.64 -0.03", "Si -1.41 0.62 2.32", "Si -2.00 1.97 0.33", "Si 0.62 -0.09 3.40", "Si -3.04 -0.97 -1.72", "Si -3.10 -1.02 2.10", "Si 1.48 -3.25 -2.00", "Si 1.54 -3.35 1.81", "Si 3.60 0.20 -2.08", "Si 3.83 0.19 1.73"]}, "in_the_perfect_crystal": {"nearest_atoms": "4 Si at 2.51–2.52 Å", "ang_off_its_site": 0.0, "host_atoms_that_moved_over_0.3_bonds": 0, "Lowdin_charge_e": 0.6, "moment_added_to_the_cell_muB": 1.0, "guest's_Hirshfeld_moment_muB": 0.73, "relaxation_volume_from_the_cell's_pressure_ang3": 10.0, "atoms": ["Nb 0.00 0.00 0.00", "Si 1.20 -0.85 -2.04", "Si 1.20 -0.85 2.04", "Si -0.01 2.51 0.00", "Si -2.38 -0.82 0.00", "Si -0.01 0.00 -3.86", "Si -0.01 0.01 3.87", "Si 2.25 3.15 0.00", "Si -2.22 -3.17 0.00", "Si -1.13 3.18 -1.95", "Si -3.38 0.01 1.95", "Si -3.38 0.01 -1.95", "Si -1.13 3.18 1.95", "Si 3.39 -0.01 -1.94", "Si 1.13 -3.19 1.94", "Si 3.39 -0.01 1.95", "Si 1.14 -3.19 -1.95"]}}, "run_times": ["r²SCAN relaxation of the host alone in the dipole's cell, with a search for lower electronic states, in our DFT code (616 atoms): 462 s on 32 vCPUs (AMD EPYC).", "a search of a defect's sites and shapes, with the learned potential PET-MAD, 2 runs (576 to 616 atoms): 189 to 376 s each on 16 vCPUs (AMD EPYC).", "r²SCAN relaxation of the defect in the dipole's cell, with a search for lower electronic states, in our DFT code, 11 runs (616 atoms): 848 to 2,140 s each on 32 vCPUs (AMD EPYC).", "relaxations with a learned potential, and not DFT, 6 runs (576 to 616 atoms): 5 to 15 s each on one shared H100.", "HSE06 single point of the defect in the dipole's cell, with a search for lower electronic states, in our DFT code, 2 runs (616 atoms): 99 to 154 s each on one H200.", "HSE06 single point of the host alone in the dipole's cell, with a search for lower electronic states, in our DFT code (616 atoms): 51 s on one H200.", "HSE06 single point of the defect in the dipole's cell, with a search for lower electronic states, in our DFT code (616 atoms): 256 s on one H100.", "r²SCAN relaxation of carriers that the clean core traps, in the dipole's cell, with a search for lower electronic states, in our DFT code, 2 runs (616 atoms): 401 to 707 s each on 32 vCPUs (AMD EPYC).", "dielectric-dependent r²SCAN hybrid single point of the defect in the dipole's cell, with a search for lower electronic states, in our DFT code (616 atoms): 113 s on one H200.", "dielectric-dependent r²SCAN hybrid single point of the host alone in the dipole's cell, with a search for lower electronic states, in our DFT code (616 atoms): 67 s on one H200.", "r²SCAN relaxation of the host alone in the perfect supercell, with a search for lower electronic states, in our DFT code (576 atoms): 321 s on 32 vCPUs (AMD EPYC).", "r²SCAN relaxation of the defect in the perfect supercell, with a search for lower electronic states, in our DFT code, 8 runs (576 atoms): 796 to 2,821 s each on 32 vCPUs (AMD EPYC).", "HSE06 single point of the defect in the perfect supercell, with a search for lower electronic states, in our DFT code, 2 runs (576 atoms): 51 to 180 s each on one H200.", "HSE06 single point of the host alone in the perfect supercell, with a search for lower electronic states, in our DFT code (576 atoms): 47 s on one H100.", "HSE06 single point of the defect in the perfect supercell, with a search for lower electronic states, in our DFT code (576 atoms): 156 s on one H100.", "dielectric-dependent r²SCAN hybrid single point of the defect in the perfect supercell, with a search for lower electronic states, in our DFT code (576 atoms): 182 s on one H200.", "dielectric-dependent r²SCAN hybrid single point of the host alone in the perfect supercell, with a search for lower electronic states, in our DFT code (576 atoms): 56 s on one H200."]}